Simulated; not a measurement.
{"formula": "Ag3Zn2Ga2", "space_group": "C2/m", "property": "plasma frequency and Fermi velocity", "method": {"name": "r²SCAN", "program": "The DFT code and BoltzTraP2 26.3.1", "known_error": "In our tests on 28 metals, its plasma frequencies missed the measured ones by 13% in the median and were mostly too high, most of all in the magnets Fe and FeSn, at 1.7 and 2.6 times the measured."}, "notes": ["BoltzTraP2 interpolated the bands from 3946 irreducible k-points. The sums over the Fermi surface are at 300 K, without spin–orbit coupling. The plasma frequency is Drude's, unscreened. All electrons are taken to have one mean free path λ, which isn't calculated. Correlations that make electrons heavier are left out."], "values": {"plasma_frequency_eV": 7.76, "rms_fermi_velocity_1e5_m_per_s": 11.5, "resistivity_times_mean_free_path_1e-16_ohm_m2": 9.84, "lowest_plasma_frequency_eV": 6.99, "highest_plasma_frequency_eV": 8.21, "resistivity_times_mean_free_path_along_best_axis_1e-16_ohm_m2": 8.83, "resistivity_times_mean_free_path_along_worst_axis_1e-16_ohm_m2": 12.5}, "structure": {"cell": {"a": 11.868, "b": 3.082, "c": 6.722, "beta": 112.17}, "sites": [["Ag", "2a", 0, 0, 0], ["Ag", "4i", 0.2778, 0, 0.847], ["Zn", "4i", 0.4317, 0, 0.2855], ["Ga", "4i", 0.1387, 0, 0.4269]], "relaxed_in": "r²SCAN", "starting_structure": "a calculated one from the Alexandria database"}, "ground_state": {"method": "r²SCAN", "program": "dft", "energy_above_hull_meV_per_atom": 51, "magnetic_order": "none"}, "notes_on_the_results": {"notes": ["The plasma frequency is 8.21 eV along a, 8.02 along b and 6.99 normal to the ab plane, with a root mean square of 7.76. On their own k-mesh, these sums have 0.28 states per eV and atom at the Fermi level.", "The resistivity times λ is 8.83 × 10⁻¹⁶ Ω m² at 3° from a, 8.95 along b and 12.5 at 3° from the normal to the ab plane, with a harmonic mean of 9.84."]}, "run_times": {"this_property": ["r²SCAN single point with band energies, 11 runs (7 atoms, 432 k-points): from 10 s (bands at 205 k-points) to 19 s (bands at 986 k-points) on 16 vCPUs (AMD EPYC), summing to 2.7 min.", "BoltzTraP2, band interpolation and Boltzmann transport, 3 runs (7 atoms, 5 bands): from 11 s (514 irreducible k-points) to 14 s (1,326 irreducible k-points) on 4 vCPUs (AMD EPYC), summing to 37 s.", "BoltzTraP2, band interpolation and Boltzmann transport (7 atoms, 5 bands, 3,946 irreducible k-points): 32 s on 32 vCPUs (AMD EPYC).", "Together these used 62 vCPU-minutes."]}}